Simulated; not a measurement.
{"formula": "CeMgAg", "space_group": "P-62m", "property": "magnetic moments under pressure", "method": {"name": "r²SCAN, from cells of slightly less and more volume with the shape and atoms relaxed, at 0 K", "program": "dft", "known_error": "In our tests of r²SCAN on three strongly magnetic metals, the net moment's fall with pressure was within 12% of the measured one in two of them, but three times too small in YFe₂, and in 29 crystals whose d ln m/d ln V was 1 or more, another meta-GGA found no magnetic order in half, and typically differed by a factor of two in the rest."}, "notes": ["The remaining notes are on the crystal's structure and ground state.", "r²SCAN leaves the 4f electron of trivalent Ce at the Fermi level, which can make an insulator a metal. A partly filled 4f shell has several states in r²SCAN, and a calculation can end in one that is up to 0.1 eV per atom above the lowest.", "r²SCAN can give a metal moments that are too large, or that the real one lacks, and can choose the wrong order."], "structure": {"cell": {"a": 7.886, "c": 4.277}, "sites": [["Ce", "3f", 0.4171, 0, 0], ["Mg", "3g", 0.7624, 0, 0.5], ["Ag", "1a", 0, 0, 0], ["Ag", "2d", "1/3", "2/3", 0.5]], "relaxed_in": "r²SCAN", "starting_structure": "a calculated one from the Materials Project"}, "values": {"log_moment_slope_with_log_volume": 0.49, "hydrostatic_bulk_modulus_GPa": 49.5}, "ground_state": {"method": "r²SCAN", "program": "dft", "energy_above_hull_meV_per_atom": 0, "magnetic_order": "ferromagnetic"}, "notes_on_the_results": {"notes": ["With 2% less and more volume (steps of 0.02 in ln V), and the shape and atoms relaxed, in the same magnetic order, the pressure changes by +1.03 and −0.95 GPa, which is a bulk modulus of 49.5 GPa. Each 1% of volume changes a by 0.37% and c by 0.25%.", "The integral of the spin density's size, which is 0.50 μB per atom, changes by −0.99% when squeezed and by +0.95% when stretched, so d ln m/d ln V is 0.49. The net moment changes by −0.015 and +0.014 μB per formula unit."]}, "run_times": {"this_property": ["r²SCAN relaxation in a fixed cell, 7 runs (9 atoms, 588 k-points, spin-polarised): from 87 s (1 step) to 2.3 min (3 steps) on 16 vCPUs (AMD EPYC), summing to 13 min."]}}